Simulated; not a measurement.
{"formula": "Th2Hg3Sn3", "space_group": "Pmmm", "property": "optical response and colour of a metal", "method": {"name": "r²SCAN", "program": "dft", "known_error": "In our tests on 21 metals, its reflectance near 633 nm missed the measured one by 4 percentage points in the median, but by 19 to 28 in copper, TiN and AuAl₂, and in an earlier test by 38 in VN."}, "notes": ["The spectrum is that of independent particles, without local fields or spin–orbit coupling. The free electrons' damping isn't calculated, but taken as 0.1 eV. The transitions between bands are smeared by 0.1 eV, and their lifetimes, which would smooth peaks and dips, are left out.", "A reflectance is a flat surface's at normal incidence, and the colour is that of its mirror reflection in daylight. They and ε are means over polarisations. The film is free-standing and has that mean ε, and the sunlight is AM1.5G. The sphere is far smaller than the wavelength, and a value for a range is a mean over photon energy.", "The lowest plasmon is taken as the first energy at which ε₁ rises through zero with an ε₂ under 2, or under 5 if that zero is sharp. The strongest peak of energy loss can lie far higher. Over 8 eV ε₁ often grazes zero, so the plasmon can be many eV wide, and another zero could have counted. Its energy hasn't been tested against measurement."], "values": {"unscreened_plasma_energy_of_free_electrons_eV": 5.04, "least_unscreened_plasma_energy_over_polarisations_eV": 4.83, "polarisation_of_plasmon_and_onset": "none, as they are those of the mean ε", "lowest_plasmon_eV": 12.98, "interband_onset_eV": null, "reflectance_percent": {"450 nm": 57, "550 nm": 65, "633 nm": 66, "650 nm": 67}, "permittivity_at_633_nm": {"ε1": -11, "ε2": 18}, "interband_ε2": {"0.5 eV": 124, "0.75 eV": 69, "1 eV": 45, "1.25 eV": 30, "1.5 eV": 23, "2 eV": 17, "3 eV": 9.6, "5 eV": 8.4}, "plasmonic_quality_−ε1/ε2_at_633_nm": 0.62, "colour_CIELAB": {"L*": 84, "a*": -2, "b*": 7, "C*": 7}, "sunlight_absorbed_by_an_opaque_piece_percent": 30, "daylight_through_a_10_nm_film_percent": 25, "width_of_hyperbolic_range_eV": 0.0, "absorption_of_a_small_sphere_in_water_um2_per_um3": {"400 to 700 nm": 19, "700 to 1350 nm": 3.7}, "mean_interband_ε2_from_800_to_2500_nm": 52}, "structure": {"cell": {"a": 4.71, "b": 4.801, "c": 9.208}, "sites": [["Th", "2q", 0, 0, 0.2544], ["Hg", "1e", 0, 0.5, 0], ["Hg", "2t", 0.5, 0.5, 0.2417], ["Sn", "1b", 0.5, 0, 0], ["Sn", "1d", 0.5, 0, 0.5], ["Sn", "1g", 0, 0.5, 0.5]], "relaxed_in": "r²SCAN", "starting_structure": "a calculated one from the Open Quantum Materials Database"}, "ground_state": {"method": "r²SCAN", "program": "dft", "energy_above_hull_meV_per_atom": 7, "magnetic_order": "none"}, "notes_on_the_results": {"notes": ["The free electrons' plasma energy is 5.04 eV (5.0 along a, 5.3 along b and 4.8 along c). With the transitions between bands, the lowest plasmon lies at 12.98 eV, where the mean ε₁ rises through zero and ε₂, with the free electrons' part, is 0.62.", "The mean ε₂ of the transitions between bands is already over 1 at 0.3 eV, the lowest energy that is looked at, so no onset is given. A clear window, in which it stays under 1 just above the plasmon, is looked for only where the plasmon lies under 5 eV.", "At 633 nm, depending on the polarisation, it reflects 66% along a, 72% along b and 62% along c, a contrast of 10 points.", "The absorption of a small sphere of it in water has no strong, clear peak between 0.5 and 5 eV, but rises to 63 μm² per μm³ by 5 eV. The sphere's plasmon needs ε₁ near −3.5 and a small ε₂."]}, "run_times": {"this_property": ["r²SCAN single point with independent-particle optics (8 atoms, 294 k-points, 147-point k-mesh for the optics, 147 bands, k·p interpolation between the k-points): 91 s on 4 vCPUs (Intel Xeon)."]}}